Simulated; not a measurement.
{"formula": "V2Pd8Zn", "space_group": "C2/m", "property": "relaxed structure and formation energy", "method": {"name": "r²SCAN", "program": "dft", "known_error": "On magnetic metals in our tests, it missed measured formation enthalpies by 0.08 eV per atom and volumes by 2% on average. Its competing phases and elements may have used any of our builds. Put on one zero, their energies agreed within 0.13 meV per atom in nine of ten, but about one magnetic run in fifty ended in another state."}, "notes": ["A learned potential took the relaxation's first steps, and DFT finished it. No distortion of lower symmetry was looked for, except any that an order of spins or orbitals brings, so the crystal may be unstable against one.", "The hull is built from a list of measured and predicted phases of these elements, in the same method. Most of those were relaxed by a learned potential and then loosely by DFT, which in a few left the potential's cell as it was.", "In our tests the cohesive energies of 22 transition metals missed by 0.4 eV per atom on average, and a compound carries its elements' errors in proportion.", "The states at the Fermi level are averaged over about 0.1 eV.", "A label such as Pd1 counts that element's sites, in the structure's order.", "The formation energy is relative to bcc V, fcc Pd (ferromagnetic in r²SCAN, unlike the real metal; the moments lower that metal by about 10 meV per Pd atom) and hcp Zn.", "Our list of phases has no other structure of this formula, so none was compared.", "r²SCAN can give a metal moments that are too large, or that the real one lacks, and can choose the wrong order."], "values": {"formation_energy_eV_per_atom": -0.292, "energy_above_hull_meV_per_atom": 41, "cohesive_energy_eV_per_atom": 4.26, "band_gap_eV": 0.0, "states_at_fermi_level_per_eV_per_atom": 0.7, "unenhanced_sommerfeld_coefficient_mJ_per_K2_per_mol_of_atoms": 1.66, "density_g_per_cm3": 10.55, "volume_Å3_per_atom": 14.57, "magnetic_order": "antiferromagnetic", "kind_of_order_is_decided_in_this_method": true, "net_moment_μB_per_formula_unit": 0.0, "dimensions_of_bonding": 3, "is_polar": false, "nearest_neighbours_Å": {"V–Pd": 2.64, "Pd–Zn": 2.66}, "neighbours": {"V": "10 Pd at 2.64 to 2.74 Å and 2 V at 2.86 Å [cuboctahedron]", "Pd1": "3 V (2 at 2.69 and 1 at 2.70 Å), 8 Pd at 2.71 to 2.86 Å and 1 Zn at 2.79 Å [cuboctahedron]", "Pd2": "3 V (1 at 2.64 and 2 at 2.74 Å), 1 Zn at 2.66 Å and 8 Pd at 2.71 to 2.76 Å [cuboctahedron]", "Pd3": "3 V at 2.67 Å, 7 Pd at 2.71 to 2.83 Å and 2 Zn at 2.84 Å [cuboctahedron]", "Pd4": "1 V at 2.69 Å, 2 Zn at 2.72 Å and 9 Pd at 2.75 to 2.83 Å [cuboctahedron]", "Zn": "12 Pd at 2.66 to 2.84 Å [cuboctahedron]"}, "shortest_distances_of_other_pairs_Å": {"V–Zn": 3.86, "Zn–Zn": 3.93}, "lowest_mixture_of_other_formulas": [{"formula": "VPd3", "space_group": "I4/mmm", "share_of_atoms": 0.727, "formation_energy_eV_per_atom": -0.278, "structure_is_from": "the Materials Project"}, {"formula": "Pd2Zn", "space_group": "Pnma", "share_of_atoms": 0.273, "formation_energy_eV_per_atom": -0.48, "structure_is_from": "the Materials Project"}], "energy_above_that_mixture_meV_per_atom": 41}, "structure": {"cell": {"a": 13.846, "b": 3.926, "c": 6.105, "beta": 104.96}, "sites": [["V", "4i", 0.2749, 0, 0.3529], ["Pd", "4i", 0.0975, 0, 0.4605], ["Pd", "4i", 0.1797, 0, 0.9178], ["Pd", "4i", 0.3553, 0, 0.8001], ["Pd", "4i", 0.4556, 0, 0.2671], ["Zn", "2a", 0, 0, 0]], "relaxed_in": "r²SCAN", "before_relaxation": {"source": "a calculated one from the Alexandria database", "space_group": "C2/m", "cell": {"a": 13.932, "b": 3.939, "c": 6.178, "beta": 105.2}, "sites": [["V", "4i", 0.2755, 0, 0.3501], ["Pd", "4i", 0.0995, 0, 0.4627], ["Pd", "4i", 0.1803, 0, 0.9184], ["Pd", "4i", 0.3538, 0, 0.7968], ["Pd", "4i", 0.4553, 0, 0.2676], ["Zn", "2a", 0, 0, 0]]}}, "run_times": {"relaxation_and_ground_state": ["The learned potential PET-OMat, first guess at the structure, which DFT may not use (11 atoms): 10 s on 4 vCPUs (Intel Xeon).", "r²SCAN single point, 2 runs (11 atoms): 17 s (72 k-points, spin-polarised) and 23 s (225 k-points, light settings) on 4 vCPUs (Intel Xeon).", "r²SCAN single point, 19 runs (spin-polarised): from 8 s (11 atoms, 225 k-points, light settings) to 59 s (22 atoms, 144 k-points, light settings) on 16 vCPUs, summing to 8.2 min.", "r²SCAN relaxation (11 atoms, 240 k-points, spin-polarised, 5 steps): 20 s on 16 vCPUs (AMD EPYC).", "r²SCAN single point with band energies (22 atoms, 320 k-points, bands at 236 k-points, spin-polarised): 1.9 min on 16 vCPUs (AMD EPYC).", "Together these used 2.8 vCPU-hours."]}}